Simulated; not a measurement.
{"formula": "SrLaO", "space_group": "C2/m", "property": "band gap", "method": {"name": "HSE06, without phonons or spin–orbit coupling", "program": "dft", "known_error": "In our tests HSE06 left no gap in two magnets that are measured to have one of about 1 eV or more."}, "notes": ["The calculation keeps the crystal's symmetry, so it could miss a gap that needs orbitals or charges to order, or atoms to pair.", "The remaining notes are on the crystal's structure and ground state.", "Without a U, r²SCAN+rVV10 can turn an insulating oxide or halide with moments into a metal.", "r²SCAN+rVV10 can give a metal moments that are too large, or that the real one lacks, and can choose the wrong order."], "structure": {"cell": {"a": 26.379, "b": 4.157, "c": 8.178, "beta": 92.16}, "sites": [["Sr", "4i", 0.0631, 0, 0.35], ["Sr", "4i", 0.4285, 0, 0.1452], ["La", "4i", 0.2051, 0, 0.1171], ["La", "4i", 0.206, 0, 0.622], ["O", "4i", 0.2515, 0, 0.8754], ["O", "4i", 0.2497, 0, 0.3747]], "relaxed_in": "r²SCAN+rVV10", "starting_structure": "a calculated one from the Alexandria database"}, "values": {"band_gap_eV": 0.0}, "ground_state": {"method": "r²SCAN+rVV10", "program": "dft", "energy_above_hull_meV_per_atom": 55, "band_gap_eV": 0.0, "magnetic_order": "ferrimagnetic"}, "notes_on_the_results": {"notes": ["Neither spin has a gap at the Fermi level in HSE06."]}, "run_times": {"this_property": ["HSE06 single point with band energies (12 atoms, 49 k-points, bands at 11 k-points, spin-polarised): 10 min on 32 vCPUs (Intel Xeon)."]}}